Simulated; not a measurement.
{"formula": "Cs2PSe5", "space_group": "P-1", "property": "Seebeck coefficient against doping and temperature", "of": {"carriers": "holes"}, "method": {"name": "Boltzmann equation at a constant relaxation time, on HSE06's bands with spin–orbit coupling, as our own script fitted them to its levels and r²SCAN's", "program": "The DFT code and BoltzTraP2 26.3.1", "known_error": "In our only tests with gaps over 1 eV in r²SCAN, on three oxides and TiCoSb, whose gaps reach 2.2 eV, it fell short of all 14 measured coefficients, typically by a third. Our checks add no k-points between the lines that a note describes, so a value can occasionally be off by several times what they show, above all where many bands cross near an edge, as in a supercell."}, "notes": ["Each mass is that of one parabolic band with as many holes and the same conductivity or Seebeck coefficient.", "The values without an axis are for grains of all orientations side by side. In so low a symmetry the axes are the conductivity's principal ones, which are found anew at each doping and temperature.", "While one sign of carrier conducts, the coefficient depends on how the relaxation time changes with energy, and not on its length. The second set of values has scattering in proportion to the density of states, which in doped crystals missed measurements by more, nearly always falling short, and sometimes had the wrong sign.", "The highest power factor is sought among the dopings of 10¹⁷ to 10²¹ per cm³ that give the coefficient the carriers' own sign, and leave the Fermi level within 0.5 eV of the gap.", "Doping only moves the Fermi level in the static crystal's bands, which is crude at 10²¹ per cm³. Phonon drag and polarons are left out, and whether the crystal can be so doped or so heated isn't calculated.", "The remaining notes are on the crystal's structure and ground state.", "The gap in r²SCAN+rVV10 is typically 20 to 30% too narrow, by our tests."], "structure": {"cell": {"a": 7.371, "b": 7.434, "c": 10.161, "alpha": 85.92, "beta": 88.45, "gamma": 86.04}, "sites": [["Cs", "2i", 0.1954, 0.3562, 0.361], ["Cs", "2i", 0.2176, 0.7789, 0.9676], ["P", "2i", 0.2514, 0.2886, 0.7799], ["Se", "2i", 0.0198, 0.1648, 0.7061], ["Se", "2i", 0.2708, 0.276, 0.9956], ["Se", "2i", 0.3069, 0.5421, 0.6732], ["Se", "2i", 0.4006, 0.8936, 0.4586], ["Se", "2i", 0.4897, 0.908, 0.2383]], "relaxed_in": "r²SCAN+rVV10", "starting_structure": "a calculated one from the Materials Project"}, "values": {"net_doping_per_cm3": [1e+18, 1e+19, 1e+20, 1e+21], "seebeck_coefficient_microvolt_per_K": {"300 K": [618, 420, 223, 47], "600 K": [688, 490, 292, 103], "900 K": [735, 536, 338, 147]}, "seebeck_coefficient_with_scattering_by_density_of_states_microvolt_per_K": {"300 K": [586, 387, 188, 0], "600 K": [651, 452, 254, 59], "900 K": [697, 498, 300, 106]}, "seebeck_coefficient_by_axis_microvolt_per_K": {"best conducting": {"300 K": [610, 412, 214, 25], "600 K": [670, 472, 273, 76], "900 K": [712, 514, 315, 120]}, "second": {"300 K": [618, 420, 223, 56], "600 K": [692, 494, 296, 110], "900 K": [736, 537, 340, 148]}, "third": {"300 K": [717, 519, 323, 124], "600 K": [774, 576, 377, 175], "900 K": [809, 611, 412, 212]}}, "conductivity_over_relaxation_time_1e18_per_ohm_m_s": {"300 K": [0.012, 0.11, 1.1, 6.1], "600 K": [0.0064, 0.063, 0.61, 4.2], "900 K": [0.0041, 0.041, 0.4, 3.1]}, "conductivity_over_relaxation_time_by_axis_1e18_per_ohm_m_s": {"best conducting": {"300 K": [0.023, 0.23, 2.2, 11], "600 K": [0.012, 0.12, 1.1, 6.7], "900 K": [0.0068, 0.067, 0.65, 4.7]}, "second": {"300 K": [0.0096, 0.096, 0.91, 5.0], "600 K": [0.0054, 0.054, 0.52, 3.7], "900 K": [0.0035, 0.035, 0.34, 2.7]}, "third": {"300 K": [0.0018, 0.018, 0.19, 2.6], "600 K": [0.0021, 0.021, 0.22, 2.2], "900 K": [0.002, 0.02, 0.2, 1.9]}}, "fermi_level_below_the_valence_band_top_eV": {"300 K": [-0.14, -0.08, -0.01, 0.08], "600 K": [-0.33, -0.21, -0.09, 0.05], "900 K": [-0.55, -0.37, -0.19, 0.01]}, "conductivity_mass_in_electron_masses": {"300 K": [2.4, 2.5, 2.6, 4.6], "600 K": [4.4, 4.4, 4.6, 6.7], "900 K": [6.9, 6.9, 7.1, 9.1]}, "seebeck_mass_in_electron_masses": {"300 K": [2.6, 2.6, 2.5, 1.6], "600 K": [2.3, 2.3, 2.2, 1.9], "900 K": [2.2, 2.2, 2.1, 2.0]}, "highest_power_factor_over_relaxation_time_1e10_W_per_m_K2_s": {"300 K": 5.6, "600 K": 6.7, "900 K": 7.3}, "doping_at_that_power_factor_per_cm3": {"300 K": 2e+20, "600 K": 3e+20, "900 K": 6e+20}, "seebeck_coefficient_at_that_power_factor_microvolt_per_K": {"300 K": 184, "600 K": 192, "900 K": 193}, "gap_of_these_bands_eV": 2.3}, "ground_state": {"method": "r²SCAN+rVV10", "program": "dft", "energy_above_hull_meV_per_atom": 1, "magnetic_order": "none"}, "notes_on_the_results": {"notes": ["The bands are r²SCAN's, corrected by a fit to HSE06's own levels at 36 k-points. Near the edges the fit misses a point that is left out of it by about 4 meV, on average.", "The bands have a gap of 2.30 eV, against a gap of 1.72 eV in r²SCAN with spin–orbit coupling.", "Within 0.3 eV of their top, the valence bands have maxima at the zone-boundary point k = (0, 0, 0.5) (one valley), at a point near k = (−0.06, 0.31, 0.28) (2 valleys, 0.15 eV lower), at the zone-boundary point k = (0, 0, 0.5) (one valley, 0.26 eV lower) and at a point near k = (0, 0.29, −0.03) (2 valleys, 0.28 eV lower). Here k is in the reciprocal axes of the conventional cell. Valleys with a barrier of under 15 meV between them count as one. Where two bands cross, the interpolation can make the crossing look like a valley.", "The sums count the calculated bands' states within 1.2 eV of the band edges, with BoltzTraP2's limit on the Fermi function's argument (fd._FD_XMAX) set to 60. For the second set, our script finds the mean squared velocity at each energy in bins of 0.005 meV, on up to eight randomly shifted k-meshes.", "BoltzTraP2 interpolated the bands from 765 k-points that symmetry leaves distinct, and misses further points near the edges by about 1 meV. The crystal's lattice planes lie up to 10.1 Å apart, so each k-point near a band edge was put on a line of 12 across the zone, at right angles to those planes. As a check, the sums were repeated with lines of half as many, and with a Fourier series that is smoother from one line to the next, each time with other random shifts. That changes the given tables of Seebeck coefficients and conductivities by 2% or less, with a coefficient's size taken as at least 86 μV/K and at most 500."]}, "run_times": {"this_property": ["r²SCAN single point, 2 runs (16 atoms): 26 s (18 k-points) and 41 s (75 k-points) on 4 vCPUs.", "r²SCAN single point with band energies, 2 runs (16 atoms, 18 k-points): 17 s (bands at 37 k-points) and 19 s (bands at 74 k-points) on 16 vCPUs (Intel Xeon).", "r²SCAN single point with band energies (16 atoms, 18 k-points, bands at 15 k-points): 13 s on 4 vCPUs (AMD EPYC 9R45).", "r²SCAN+SOC single point with band energies, 8 runs (16 atoms, 18 k-points): from 30 s (bands at 6 k-points) to 91 s (bands at 38 k-points) on 16 vCPUs, summing to 8.0 min.", "Gaussian-process model of a hybrid's correction to the bands, 3 runs: 2 to 4 s each on 4 vCPUs, summing to 8 s.", "HSE06+SOC single point with band energies, 4 runs (16 atoms, 8 k-points, light settings): from 2.6 min to 4.5 min (both of those: bands at 9 k-points) on 32 vCPUs (Intel Xeon), summing to 13 min.", "r²SCAN+SOC single point with band energies, 7 runs (16 atoms, 18 k-points): from 91 s to 3.5 min (both of those: bands at 71 k-points) on 16 vCPUs (Intel Xeon), summing to 17 min.", "BoltzTraP2, band interpolation and Boltzmann transport, 3 runs (16 atoms, 16 bands): from 24 s (495 irreducible k-points) to 26 s (765 irreducible k-points) on 4 vCPUs (AMD EPYC), summing to 76 s.", "BoltzTraP2, band interpolation and search for valleys (16 atoms, 16 bands, 272 irreducible k-points): 6 s on 4 vCPUs (AMD EPYC).", "Together these used 14 vCPU-hours."]}}